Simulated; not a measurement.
{"formula": "LiNiU2S5", "space_group": "Cmc2_1", "property": "band gap", "method": {"name": "HSE06, without phonons or spin–orbit coupling", "program": "dft", "known_error": "We have no test on such magnets, and in our tests on four magnetic dioxides of actinides HSE06 missed the measured gap by 0.3 eV on average."}, "notes": ["Whether the gap is direct is judged in the zone of the magnetic cell, which is twice as large as the crystal's primitive cell and folds its bands.", "HSE06 can open a false gap in a magnetic chalcogenide, pnictide or intermetallic compound of V, Cr, Fe, Co or Ni that is really a metal, or make a real gap far too wide: in one of our tests three times the measured one.", "HSE06 with spin–orbit coupling isn't set up here for magnets.", "Spin–orbit coupling, which is left out, splits a partly filled f shell, and may change this gap markedly.", "The remaining notes are on the crystal's structure and ground state.", "A partly filled 5f shell has several states in r²SCAN, and a calculation can end in one that is up to 0.1 eV per atom above the lowest, with another gap and another ranking of the magnetic orders.", "The ground state's moments on uranium are the spins alone, without the orbital moments that spin–orbit coupling brings. The real moments on uranium, and their order, may be quite different, or they may vanish.", "r²SCAN puts the filled 5f levels of uranium too high and the empty ones too low, which can close a gap.", "Without a U, r²SCAN can turn an insulating sulfide or selenide with moments into a metal, as r²SCAN did GaV₄S₈ in our tests, though most such metals had no gap in HSE06 either.", "r²SCAN can give a metal moments that are too large, or that the real one lacks, and can choose the wrong order."], "caution": "The crystal's structure or ground state is in some doubt; see the notes after the results.", "structure": {"cell": {"a": 3.809, "b": 15.851, "c": 11.29}, "sites": [["Li", "4a", 0, 0.1771, 0], ["Ni", "4a", 0, 0.4487, 0.39], ["U", "4a", 0, 0.1226, 0.3108], ["U", "4a", 0, 0.1252, 0.6666], ["S", "4a", 0, 0.0115, 0.9718], ["S", "4a", 0, 0.3065, 0.6578], ["S", "4a", 0, 0.315, 0.3254], ["S", "4a", 0, 0.3347, 0.9886], ["S", "4a", 0, 0.4952, 0.7132]], "relaxed_in": "r²SCAN", "starting_structure": "a calculated one from the Alexandria database"}, "values": {"band_gap_eV": 0.53, "gap_type": "direct", "least_direct_gap_eV": 0.53, "band_gap_with_spin_orbit_eV": null}, "ground_state": {"method": "r²SCAN", "program": "dft", "energy_above_hull_meV_per_atom": 37, "band_gap_eV": 0.0, "band_gap_with_spin_orbit_eV": 0.0, "magnetic_order": "antiferromagnetic", "kind_of_order_is_decided_in_this_method": false}, "notes_on_the_results": {"notes": ["The structure was relaxed as a metal's, since r²SCAN leaves it no gap.", "The remaining notes are on the crystal's structure and ground state.", "The magnetic order is undecided, since the lowest states are too close to rank with confidence."]}, "run_times": {"this_property": ["HSE06 single point with band energies, 3 runs (36 atoms, 12 k-points, spin-polarised): from 49 min to 59 min (both of those: bands at 8 k-points) on 32 vCPUs, summing to 2.7 h.", "PBEsol+U single point, with its SCF unconverged (36 atoms, 6 k-points, spin-polarised): 7.0 min on 4 vCPUs (Intel Xeon).", "PBEsol+U single point (36 atoms, 6 k-points, spin-polarised): 5.8 min on 16 vCPUs (Intel Xeon).", "PBEsol+U single point (36 atoms, 6 k-points, spin-polarised): 3.2 min on 4 vCPUs (Intel Xeon).", "PBEsol+U search for the lowest filling of the orbitals (36 atoms, 6 k-points, spin-polarised, light settings): 4.8 min on 16 vCPUs (Intel Xeon).", "HSE06 single point with band energies, with its SCF unconverged (36 atoms, 12 k-points, bands at 8 k-points, spin-polarised): 7.8 min on 32 vCPUs (Intel Xeon).", "Together these used 94 vCPU-hours."]}}